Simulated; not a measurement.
{"material": "CoPt₃ on 3C-SiC(001)", "family": "contacts to silicon carbide", "design": {"semiconductor": "3C-SiC", "face": "(001)", "contact": "CoPt3"}, "name": "CoPt₃ on 3C-SiC(001)", "semiconductor": "3C-SiC", "semiconductor_face": "(001)", "contact": "CoPt3", "contact_structure": "relaxed from COD 1524398", "contact_space_group": "Pm-3m", "spin": "collinear, started from parallel moments", "terminating_element": null, "segregated_element": null, "method": "Periodic cells of alternating semiconductor and contact, each with two interfaces and its own orientation of the contact, which takes the strain. The learned potential PET-MAD chose each cell's endings and arrangement. Our DFT code then relaxed all but the semiconductor's middle in r²SCAN (PAW, 480 eV). A barrier joins r²SCAN's Fermi level to the bulk's HSE06 band edges through the electrostatic potential in that middle, with spin–orbit coupling in the valence edge. It and the interface energy are means of the cell's two interfaces. The interface energy is against the bulk semiconductor and the strained contact, whose strain energy is r²SCAN's, at the chemical potentials given, which are in the middle of any range that is left free, and against the pure element for any added atoms. What any stress in that crystal adds to their difference is taken out. The comparison with measurements doesn't test that strain energy. The interface energy with no reservoir has each cell at the potentials that favour it least, of those that the two crystals allow. A relaxation has settled once its forces are under 0.12 eV/Å and the next step promises under 0.03 eV, or once they are under 0.35 eV/Å and two steps have gained under 0.03 eV.", "check_against_measurements": {"summary": "This method failed its comparison with measurements on such contacts. Against 8 published barriers of cleanly laid or reacted contacts on bare 6H-SiC, it was 0.39 eV off (root mean square), and 0.18 eV too high on average. Seven more, on oxygen-covered 3C-SiC, were 0.71 eV too low. Over all 15, the difference between two contacts was 0.51 eV off, which is worse than the 0.41 eV of predicting none, and had the right sign in only 12 of 23 pairs that differ by 0.2 eV or more. Most compounds, and interface energies, are unchecked. The calculated gaps are 0.11 to 0.14 eV under the measured ones in Hara's thesis (Kyoto University). So these values are this method's, and aren't known to be a real contact's.", "properties": {}}, "notes": ["with one cell, the barrier is that of the arrangement found, and another search could give a different one", "every interface is clean and at 0 K; the search lets the outer 3 to 4 Å of each crystal mix, which for a reactive metal can take up most or all of the contact, as that may be only 11 Å thick", "the search is short and can miss the lowest arrangement, and the barriers have no image lowering or band bending", "the k-mesh is shifted to leave out the zone's centre, so states at a band's very edge aren't sampled; a negative barrier means that the Fermi level lies in the band, and its size is rough", "VASP supplied the band edges' small steps from the k-mesh to the true extrema, and the spin–orbit shift"], "electron_barrier_eV": 0.75, "hole_barrier_eV": 1.47, "hse06_band_gap_eV": 2.22, "interface_energy_J_per_m2": 0.49, "interface_energy_with_no_reservoir_J_per_m2": 0.9, "values_are": "means over the cells", "cells_without_a_result": 0, "barrier_standard_error_eV": 0.27, "barrier_standard_error_is": "from the 0.27 eV by which such a contact's cells usually scatter", "chemical_potentials_against_the_elements_eV": {"Si": -0.36, "C": -0.36, "Co": -0.28, "Pt": -0.09}, "cells": [{"contact_face": "(100)", "contact_strains_percent": [0.6, 0.6], "area_angstrom2": 75.8, "formula": "C80Co15Pt52Si89", "electron_barrier_eV": 0.75, "hole_barrier_eV": 1.47, "interface_energy_J_per_m2": 0.49, "k_mesh": [4, 4, 1], "largest_force_eV_per_angstrom": 0.069, "relaxation_settled": true, "thickest_mixed_layer_angstrom": 0.8, "contact_atoms": 67, "contact_atoms_over_3.6_angstrom_from_the_semiconductors": 45, "structure_from_the_learned_potential": {"lattice_angstrom": [[6.157, 6.157, 0.0], [-6.157, 6.157, 0.0], [1.528, 1.531, 37.061]], "species": ["Co", "Co", "Co", "Co", "Co", "Pt", "Pt", "Pt", "Pt", "Pt", "Si", "Pt", "Pt", "Pt", "Pt", "Pt", "Pt", "Pt", "Pt", "Si", "Si", "Si", "Si", "Si", "Si", "Si", "Si", "C", "C", "C", "C", "C", "C", "C", "C", "Si", "Si", "Si", "Si", "Si", "Si", "Si", "Si", "C", "C", "C", "C", "C", "C", "C", "C", "Si", "Si", "Si", "Si", "Si", "Si", "Si", "Si", "C", "C", "C", "C", "C", "C", "C", "C", "Si", "Si", "Si", "Si", "Si", "Si", "Si", "Si", "C", "C", "C", "C", "C", "C", "C", "C", "Si", "Si", "Si", "Si", "Si", "Si", "Si", "Si", "C", "C", "C", "C", "C", "C", "C", "C", "Si", "Si", "Si", "Si", "Si", "Si", "Si", "Si", "C", "C", "C", "C", "C", "C", "C", "C", "Si", "Si", "Si", "Si", "Si", "Si", "Si", "Si", "C", "C", "C", "C", "C", "C", "C", "C", "Si", "Si", "Si", "Si", "Si", "Si", "Si", "Si", "C", "C", "C", "C", "C", "C", "C", "C", "Si", "Si", "Si", "Si", "Si", "Si", "Si", "Si", "C", "C", "C", "C", "C", "C", "C", "C", "Si", "Si", "Si", "Si", "Si", "Si", "Si", "Si", "C", "C", "C", "C", "C", "C", "C", "C", "Si", "Si", "Si", "Si", "Si", "Si", "Si", "Si", "Pt", "Pt", "Pt", "Pt", "Pt", "Pt", "Pt", "Pt", "Pt", "Pt", "Pt", "Pt", "Pt", "Pt", "Co", "Co", "Co", "Co", "Co", "Pt", "Pt", "Pt", "Pt", "Pt", "Pt", "Pt", "Pt", "Pt", "Pt", "Co", "Pt", "Co", "Pt", "Co", "Pt", "Co", "Pt", "Co", "Pt", "Pt", "Pt", "Pt", "Pt", "Pt", "Pt", "Pt", "Pt", "Pt", "Pt"], "cartesian_positions_angstrom": [[2.144, 8.0, -14.441], [0.965, 4.314, -14.436], [-2.802, 5.592, -14.355], [-0.236, 0.572, -14.355], [-1.521, 9.241, -14.178], [-4.152, 8.145, -14.18], [1.102, 10.336, -14.175], [-0.45, 6.643, -14.094], [3.581, 5.682, -14.093], [-1.532, 3.08, -14.064], [1.56, 6.146, -12.901], [2.962, 4.004, -12.132], [0.112, 8.333, -12.135], [-0.037, 4.455, -12.111], [3.108, 7.872, -12.109], [-3.033, 4.544, -12.08], [-0.041, 1.627, -12.079], [-0.14, 11.111, -12.031], [-2.936, 7.375, -12.024], [-4.643, 4.656, -10.416], [-4.593, 7.667, -10.414], [4.501, 4.592, -10.388], [-1.419, 7.736, -10.385], [1.498, 4.554, -10.363], [1.572, 7.769, -10.364], [-1.546, 1.552, -10.338], [-1.533, 4.615, -10.335], [1.538, 6.161, -9.313], [4.577, 6.15, -9.269], [-1.499, 6.175, -9.268], [-4.618, 6.161, -9.265], [1.539, 9.281, -9.251], [1.538, 3.042, -9.251], [-1.539, 9.242, -9.248], [-1.54, 3.083, -9.218], [6.146, 6.153, -8.189], [-3.068, 6.169, -8.189], [3.059, 6.163, -8.179], [0.018, 6.16, -8.177], [0.001, 9.252, -8.168], [-3.08, 9.228, -8.169], [-3.083, 3.096, -8.161], [0.004, 3.068, -8.16], [3.071, 4.622, -7.087], [0.006, 7.701, -7.086], [3.066, 7.701, -7.083], [0.011, 4.62, -7.083], [-0.007, 1.528, -7.081], [-3.073, 4.636, -7.081], [-3.077, 7.695, -7.08], [-0.003, 10.784, -7.079], [-1.537, 7.696, -5.993], [-1.534, 4.624, -5.993], [-4.62, 7.692, -5.992], [-4.617, 4.627, -5.992], [4.612, 7.695, -5.992], [4.614, 4.622, -5.993], [1.541, 4.619, -5.987], [1.537, 7.7, -5.986], [-1.54, 3.081, -4.903], [-1.537, 6.16, -4.899], [-4.618, 6.159, -4.897], [1.539, 3.077, -4.9], [1.539, 6.159, -4.897], [1.539, 9.241, -4.9], [-1.54, 9.237, -4.903], [4.615, 6.158, -4.899], [0.0, 0.0, -3.81], [0.0, 3.079, -3.81], [-3.079, 3.079, -3.81], [-3.079, 6.157, -3.81], [3.079, 3.079, -3.81], [3.079, 6.157, -3.81], [0.0, 6.157, -3.81], [0.0, 9.236, -3.81], [0.0, 1.539, -2.721], [0.0, 4.618, -2.721], [-3.079, 4.618, -2.721], [-3.079, 7.696, -2.721], [3.079, 4.618, -2.721], [3.079, 7.696, -2.721], [0.0, 7.696, -2.721], [0.0, 10.775, -2.721], [1.539, 10.775, -1.633], [1.539, 1.539, -1.633], [4.618, 7.696, -1.633], [-1.539, 4.618, -1.633], [-1.539, 7.696, -1.633], [4.618, 4.618, -1.633], [1.539, 4.618, -1.633], [1.539, 7.696, -1.633], [-4.618, 6.157, -0.544], [1.539, 3.079, -0.544], [-1.539, 3.079, -0.544], [-1.539, 6.157, -0.544], [-1.539, 9.236, -0.544], [4.618, 6.157, -0.544], [1.539, 6.157, -0.544], [1.539, 9.236, -0.544], [-3.079, 3.079, 0.544], [-3.079, 6.157, 0.544], [0.0, 0.0, 0.544], [0.0, 3.079, 0.544], [0.0, 6.157, 0.544], [0.0, 9.236, 0.544], [3.079, 3.079, 0.544], [3.079, 6.157, 0.544], [-3.079, 4.618, 1.633], [-3.079, 7.696, 1.633], [0.0, 1.539, 1.633], [0.0, 4.618, 1.633], [0.0, 7.696, 1.633], [0.0, 10.775, 1.633], [3.079, 4.618, 1.633], [3.079, 7.696, 1.633], [4.618, 7.696, 2.721], [-1.539, 4.618, 2.721], [-4.618, 4.618, 2.721], [1.539, 1.539, 2.721], [1.539, 4.618, 2.721], [1.539, 7.696, 2.721], [-1.539, 7.696, 2.721], [4.618, 4.618, 2.721], [-1.539, 3.079, 3.81], [-1.539, 6.157, 3.81], [-4.618, 6.157, 3.81], [1.539, 3.079, 3.81], [1.539, 6.157, 3.81], [1.539, 9.236, 3.81], [-1.539, 9.236, 3.81], [4.618, 6.157, 3.81], [-0.001, -0.003, 4.9], [-0.0, 3.077, 4.901], [-3.078, 3.079, 4.899], [-3.078, 6.155, 4.898], [3.079, 3.076, 4.898], [3.079, 6.153, 4.899], [0.001, 6.154, 4.901], [0.001, 9.235, 4.901], [-3.078, 7.694, 5.984], [3.079, 7.694, 5.984], [-0.002, 1.536, 5.989], [0.004, 7.694, 5.989], [3.08, 4.612, 5.99], [-3.078, 4.619, 5.99], [0.0, 10.773, 5.994], [0.001, 4.615, 5.994], [-4.617, 7.689, 7.074], [-1.538, 7.697, 7.073], [1.546, 7.692, 7.078], [4.613, 7.693, 7.078], [-1.542, 4.622, 7.084], [-1.541, 10.767, 7.085], [1.544, 4.606, 7.084], [-4.615, 4.619, 7.084], [1.542, 9.233, 8.168], [-1.55, 3.078, 8.168], [4.616, 6.152, 8.168], [1.552, 6.149, 8.168], [-1.543, 6.171, 8.171], [1.544, 3.057, 8.172], [-1.54, 9.222, 8.177], [-4.616, 6.163, 8.177], [0.009, 6.167, 9.245], [-0.006, 3.058, 9.246], [0.009, 9.224, 9.259], [-0.007, 0.002, 9.26], [3.072, 9.238, 9.268], [3.088, 6.143, 9.27], [-3.078, 6.183, 9.274], [-3.077, 9.2, 9.276], [0.001, 4.613, 10.285], [0.001, 10.77, 10.33], [3.079, 7.691, 10.345], [-3.091, 4.652, 10.347], [3.091, 4.572, 10.351], [0.03, 7.693, 10.355], [-0.029, 1.532, 10.357], [-3.078, 7.69, 10.43], [-1.527, 4.581, 11.392], [1.528, 4.645, 11.396], [-4.643, 4.707, 11.46], [-1.51, 10.676, 11.462], [1.577, 7.726, 11.493], [4.584, 7.656, 11.494], [-1.478, 7.641, 11.514], [1.482, 1.582, 11.516], [1.851, 9.368, 13.122], [4.302, 6.013, 13.124], [-1.517, 3.1, 13.165], [1.518, 6.126, 13.168], [-1.202, 5.992, 13.164], [1.202, 3.228, 13.164], [-5.26, 6.179, 13.209], [-0.892, 9.197, 13.208], [-3.076, 7.69, 13.832], [0.006, 4.617, 15.203], [3.635, 3.714, 15.196], [-3.627, 5.512, 15.199], [5.042, 7.257, 15.28], [1.127, 8.13, 15.284], [0.01, 10.764, 15.303], [2.58, 5.972, 15.442], [-2.562, 3.259, 15.447], [1.219, 2.206, 15.492], [-1.203, 7.018, 15.493], [3.084, 7.691, 17.241], [4.366, 5.271, 17.187], [1.872, 4.032, 17.191], [-3.073, 7.693, 17.138], [-5.493, 6.445, 17.156], [1.801, 10.112, 17.189], [-0.654, 8.936, 17.159], [0.595, 6.433, 17.228], [-1.862, 5.193, 17.192], [-0.584, 2.792, 17.226], [2.464, 5.841, 19.087], [4.976, 7.066, 19.089], [1.259, 2.142, 19.078], [-2.446, 9.552, 19.071], [0.006, 10.77, 19.076], [-3.7, 5.835, 19.069], [-1.248, 7.082, 19.079], [1.19, 8.317, 19.09], [-2.453, 3.383, 19.088], [0.005, 4.613, 19.076], [3.085, 7.69, 20.927], [4.356, 5.258, 20.981], [1.822, 3.994, 20.922], [-3.07, 7.693, 20.978], [-5.501, 6.424, 21.004], [1.814, 10.128, 20.981], [-0.641, 8.962, 21.008], [0.601, 6.453, 20.971], [-1.813, 5.234, 20.922], [-0.589, 2.772, 20.968]]}, "structure_relaxed_in_r2scan": {"lattice_angstrom": [[6.157, 6.157, 0.0], [-6.157, 6.157, 0.0], [1.533, 1.542, 37.323]], "species": ["Co", "Co", "Co", "Co", "Co", "Pt", "Pt", "Pt", "Pt", "Pt", "Si", "Pt", "Pt", "Pt", "Pt", "Pt", "Pt", "Pt", "Pt", "Si", "Si", "Si", "Si", "Si", "Si", "Si", "Si", "C", "C", "C", "C", "C", "C", "C", "C", "Si", "Si", "Si", "Si", "Si", "Si", "Si", "Si", "C", "C", "C", "C", "C", "C", "C", "C", "Si", "Si", "Si", "Si", "Si", "Si", "Si", "Si", "C", "C", "C", "C", "C", "C", "C", "C", "Si", "Si", "Si", "Si", "Si", "Si", "Si", "Si", "C", "C", "C", "C", "C", "C", "C", "C", "Si", "Si", "Si", "Si", "Si", "Si", "Si", "Si", "C", "C", "C", "C", "C", "C", "C", "C", "Si", "Si", "Si", "Si", "Si", "Si", "Si", "Si", "C", "C", "C", "C", "C", "C", "C", "C", "Si", "Si", "Si", "Si", "Si", "Si", "Si", "Si", "C", "C", "C", "C", "C", "C", "C", "C", "Si", "Si", "Si", "Si", "Si", "Si", "Si", "Si", "C", "C", "C", "C", "C", "C", "C", "C", "Si", "Si", "Si", "Si", "Si", "Si", "Si", "Si", "C", "C", "C", "C", "C", "C", "C", "C", "Si", "Si", "Si", "Si", "Si", "Si", "Si", "Si", "C", "C", "C", "C", "C", "C", "C", "C", "Si", "Si", "Si", "Si", "Si", "Si", "Si", "Si", "Pt", "Pt", "Pt", "Pt", "Pt", "Pt", "Pt", "Pt", "Pt", "Pt", "Pt", "Pt", "Pt", "Pt", "Co", "Co", "Co", "Co", "Co", "Pt", "Pt", "Pt", "Pt", "Pt", "Pt", "Pt", "Pt", "Pt", "Pt", "Co", "Pt", "Co", "Pt", "Co", "Pt", "Co", "Pt", "Co", "Pt", "Pt", "Pt", "Pt", "Pt", "Pt", "Pt", "Pt", "Pt", "Pt", "Pt"], "cartesian_positions_angstrom": [[2.108, 8.046, -14.463], [0.987, 4.263, -14.462], [-2.78, 5.653, -14.305], [-0.279, 0.499, -14.306], [-1.531, 9.235, -14.165], [-4.113, 8.093, -14.254], [1.052, 10.375, -14.253], [-0.309, 6.647, -14.216], [3.409, 5.661, -14.216], [-1.535, 3.075, -14.105], [1.549, 6.15, -12.812], [2.98, 3.998, -12.13], [0.096, 8.311, -12.13], [-0.053, 4.474, -12.142], [3.131, 7.839, -12.14], [-3.058, 4.476, -12.086], [-0.019, 1.678, -12.085], [-0.089, 11.108, -12.014], [-2.994, 7.359, -12.008], [-4.635, 4.644, -10.383], [-4.603, 7.666, -10.38], [4.522, 4.584, -10.382], [-1.444, 7.726, -10.381], [1.506, 4.554, -10.362], [1.57, 7.756, -10.363], [-1.538, 1.536, -10.34], [-1.54, 4.617, -10.34], [1.54, 6.155, -9.312], [4.584, 6.143, -9.27], [-1.506, 6.167, -9.269], [-4.62, 6.154, -9.246], [1.544, 9.267, -9.24], [1.533, 3.044, -9.239], [-1.541, 9.234, -9.241], [-1.539, 3.077, -9.23], [6.143, 6.145, -8.178], [-3.067, 6.165, -8.18], [3.062, 6.16, -8.178], [0.017, 6.153, -8.178], [0.0, 9.241, -8.163], [-3.081, 9.226, -8.162], [-3.078, 3.09, -8.154], [-0.001, 3.066, -8.152], [3.072, 4.62, -7.083], [0.007, 7.691, -7.082], [3.07, 7.696, -7.079], [0.008, 4.618, -7.078], [-0.01, 1.525, -7.076], [-3.07, 4.63, -7.075], [-3.078, 7.692, -7.075], [-0.002, 10.775, -7.075], [-1.537, 7.696, -5.992], [-1.534, 4.622, -5.988], [-4.621, 7.691, -5.99], [-4.616, 4.623, -5.989], [4.611, 7.691, -5.988], [4.615, 4.618, -5.992], [1.54, 4.616, -5.987], [1.539, 7.696, -5.986], [-1.539, 3.078, -4.901], [-1.537, 6.16, -4.898], [-4.618, 6.158, -4.896], [1.539, 3.076, -4.899], [1.539, 6.156, -4.897], [1.54, 9.237, -4.9], [-1.539, 9.236, -4.9], [4.615, 6.154, -4.897], [0.0, 0.0, -3.81], [0.0, 3.079, -3.81], [-3.079, 3.079, -3.81], [-3.079, 6.157, -3.81], [3.079, 3.079, -3.81], [3.079, 6.157, -3.81], [0.0, 6.157, -3.81], [0.0, 9.236, -3.81], [0.0, 1.539, -2.721], [0.0, 4.618, -2.721], [-3.079, 4.618, -2.721], [-3.079, 7.696, -2.721], [3.079, 4.618, -2.721], [3.079, 7.696, -2.721], [0.0, 7.696, -2.721], [0.0, 10.775, -2.721], [1.539, 10.775, -1.633], [1.539, 1.539, -1.633], [4.618, 7.696, -1.633], [-1.539, 4.618, -1.633], [-1.539, 7.696, -1.633], [4.618, 4.618, -1.633], [1.539, 4.618, -1.633], [1.539, 7.696, -1.633], [-4.618, 6.157, -0.544], [1.539, 3.079, -0.544], [-1.539, 3.079, -0.544], [-1.539, 6.157, -0.544], [-1.539, 9.236, -0.544], [4.618, 6.157, -0.544], [1.539, 6.157, -0.544], [1.539, 9.236, -0.544], [-3.079, 3.079, 0.544], [-3.079, 6.157, 0.544], [0.0, 0.0, 0.544], [0.0, 3.079, 0.544], [0.0, 6.157, 0.544], [0.0, 9.236, 0.544], [3.079, 3.079, 0.544], [3.079, 6.157, 0.544], [-3.079, 4.618, 1.633], [-3.079, 7.696, 1.633], [0.0, 1.539, 1.633], [0.0, 4.618, 1.633], [0.0, 7.696, 1.633], [0.0, 10.775, 1.633], [3.079, 4.618, 1.633], [3.079, 7.696, 1.633], [4.618, 7.696, 2.721], [-1.539, 4.618, 2.721], [-4.618, 4.618, 2.721], [1.539, 1.539, 2.721], [1.539, 4.618, 2.721], [1.539, 7.696, 2.721], [-1.539, 7.696, 2.721], [4.618, 4.618, 2.721], [-1.539, 3.079, 3.81], [-1.539, 6.157, 3.81], [-4.618, 6.157, 3.81], [1.539, 3.079, 3.81], [1.539, 6.157, 3.81], [1.539, 9.236, 3.81], [-1.539, 9.236, 3.81], [4.618, 6.157, 3.81], [-0.001, 0.001, 4.901], [-0.001, 3.08, 4.901], [-3.078, 3.081, 4.899], [-3.079, 6.157, 4.898], [3.079, 3.078, 4.898], [3.078, 6.157, 4.899], [0.001, 6.156, 4.901], [0.001, 9.236, 4.901], [-3.078, 7.696, 5.985], [3.078, 7.698, 5.987], [-0.001, 1.541, 5.991], [0.002, 7.696, 5.99], [3.081, 4.616, 5.989], [-3.081, 4.621, 5.991], [-0.001, 10.775, 5.994], [0.002, 4.618, 5.996], [-4.615, 7.695, 7.076], [-1.541, 7.7, 7.076], [1.543, 7.696, 7.08], [4.613, 7.7, 7.078], [-1.542, 4.625, 7.082], [-1.54, 10.773, 7.086], [1.545, 4.612, 7.084], [-4.618, 4.623, 7.086], [1.535, 9.237, 8.169], [-1.547, 3.085, 8.168], [4.622, 6.16, 8.169], [1.546, 6.153, 8.168], [-1.546, 6.173, 8.171], [1.544, 3.064, 8.172], [-1.544, 9.228, 8.176], [-4.612, 6.167, 8.177], [0.001, 6.171, 9.246], [-0.002, 3.068, 9.246], [-0.002, 9.228, 9.261], [0.002, 0.01, 9.26], [3.069, 9.245, 9.258], [3.088, 6.15, 9.258], [-3.077, 6.188, 9.279], [-3.079, 9.21, 9.277], [-0.001, 4.62, 10.295], [-0.0, 10.776, 10.328], [3.078, 7.697, 10.327], [-3.093, 4.65, 10.351], [3.091, 4.588, 10.352], [0.013, 7.697, 10.363], [-0.014, 1.541, 10.362], [-3.08, 7.699, 10.432], [-1.534, 4.57, 11.401], [1.532, 4.669, 11.402], [-4.648, 4.677, 11.466], [-1.51, 10.72, 11.465], [1.569, 7.732, 11.464], [4.587, 7.663, 11.463], [-1.502, 7.646, 11.551], [1.5, 1.591, 11.551], [1.907, 9.324, 13.122], [4.25, 6.072, 13.122], [-1.46, 3.062, 13.172], [1.46, 6.175, 13.173], [-1.233, 5.94, 13.201], [1.233, 3.296, 13.2], [-5.296, 6.151, 13.2], [-0.86, 9.246, 13.199], [-3.078, 7.698, 13.759], [0.002, 4.618, 15.248], [3.7, 3.612, 15.298], [-3.696, 5.624, 15.297], [5.008, 7.201, 15.356], [1.154, 8.194, 15.356], [0.003, 10.774, 15.316], [2.587, 5.93, 15.419], [-2.581, 3.308, 15.42], [1.218, 2.11, 15.494], [-1.214, 7.129, 15.493], [3.081, 7.696, 17.299], [4.336, 5.264, 17.304], [1.856, 4.012, 17.255], [-3.076, 7.697, 17.25], [-5.514, 6.436, 17.306], [1.827, 10.13, 17.304], [-0.637, 8.957, 17.306], [0.607, 6.434, 17.3], [-1.851, 5.224, 17.255], [-0.602, 2.802, 17.3], [2.456, 5.814, 19.223], [4.955, 7.094, 19.212], [1.228, 2.146, 19.19], [-2.483, 9.544, 19.21], [0.003, 10.775, 19.21], [-3.669, 5.849, 19.21], [-1.222, 7.09, 19.19], [1.208, 8.299, 19.212], [-2.451, 3.422, 19.223], [0.003, 4.618, 19.197], [3.082, 7.696, 21.07], [4.359, 5.242, 21.117], [1.816, 3.986, 21.098], [-3.075, 7.696, 21.16], [-5.524, 6.461, 21.151], [1.803, 10.151, 21.118], [-0.626, 8.932, 21.152], [0.604, 6.445, 21.146], [-1.811, 5.248, 21.097], [-0.598, 2.79, 21.146]]}}], "notes_on_the_results": {"notes": ["the search could add or remove atoms at the chemical potentials given, as if from a reservoir, and the interface energy includes what that gained; had the two crystals been their only source, with pure elements left over, the same cells would give 0.90 J/m², or less if those elements reacted in turn", "the learned potential has no spin; in r²SCAN the moments were started parallel, and some may have turned over; no other start was tried, though another order may lie lower, and the real crystal may be antiferromagnetic or nonmagnetic"]}, "run_times": ["structure search with the learned potential PET-MAD (236 atoms): 1,341 s on 16 vCPUs (AMD EPYC).", "r²SCAN relaxation in our DFT code (236 atoms): 2,811 s on 16 vCPUs (Intel Xeon).", "r²SCAN single point in our DFT code (236 atoms): 4,709 s on 60 vCPUs (Intel Xeon).", "r²SCAN relaxation of the bulk contact, strained and unstrained, in our DFT code (4 atoms): 74 s on 4 vCPUs (Intel Xeon)."]}